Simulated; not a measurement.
{"formula": "Rb2K5Au5O2", "space_group": "Immm", "property": "orbital make-up of the electronic states", "method": {"name": "r²SCAN, with Löwdin's projections of the states", "program": "our DFT code", "known_error": "In our tests on 61 crystals, our DFT code and VASP agreed within 0.05 eV on a centre and 1 point on a share nine times in ten, but another choice of orbitals often changes a share by 10 to 60% of itself, and typically moves a centre by 0.1 eV, or by 0.3 for an early metal's d and 0.7 for a metal's p."}, "notes": ["Our DFT code projects the states on free atoms' orbitals, made orthogonal by Löwdin's method, and our own script averages over energy, so counts and shares are approximate.", "A shell's centre is the mean energy of the middle 80% of its filled states, over all its element's atoms, and its marks are the means around their 10% and 90% points. Its count includes its share of the bonds, so a formally empty shell has one too.", "What a shell has below the lowest energy that is counted, as in the 2s bands of N, O and F, is left out, so its count can be short.", "Energies are from the valence-band top, and states are counted down to −12 eV, or −17 for Rb 4p and K 3p. A shell may have gaps between its marks, so its centre is a mean and needn't be a level. Weight in a distant band can pull a mark far out, and the centre too.", "The shares of the highest filled and the lowest empty state are means over any states that are degenerate with them. Those within 0.3 eV can differ, since a flatter band nearby can outweigh that state.", "These states are calculated without spin–orbit coupling, which would split Au 5d and Rb 4p.", "The remaining notes are on the crystal's structure and ground state.", "In an intermetallic compound, boride, carbide or silicide of a transition metal, the gap in r²SCAN can be too wide as well as too narrow.", "With spin–orbit coupling a gap in r²SCAN is usually too narrow, so it needn't be nearer the real one than the gap without."], "caution": "Some of these results are doubtful; see the notes after them.", "values": {"filled_shells": {"Rb 4p": {"electrons_per_atom": 6.0, "centre_eV": -11.03, "lower_mark_eV": -11.2, "upper_mark_eV": -10.7}, "K 3p": {"electrons_per_atom": 6.0, "centre_eV": -14.05, "lower_mark_eV": -14.2, "upper_mark_eV": -13.8}, "Au 5d": {"electrons_per_atom": 9.8, "centre_eV": -2.8, "lower_mark_eV": -3.5, "upper_mark_eV": -2.3}, "O 2p": {"electrons_per_atom": 5.2, "centre_eV": -1.74, "lower_mark_eV": -4.5, "upper_mark_eV": -0.2}}, "shares_within_0.3_eV_of_the_valence_band_top_percent": {"O 2p": 70, "Au 5d": 24, "the rest": 6}, "shares_within_0.3_eV_of_the_conduction_band_bottom_percent": {"O 2p": 1, "Au 5d": 1, "the rest": 98}, "shares_of_the_highest_filled_state_percent": {"O 2p": 75, "Au 5d": 21, "the rest": 4}, "shares_of_the_lowest_empty_state_percent": {"the rest": 100}}, "structure": {"cell": {"a": 5.578, "b": 9.077, "c": 15.9}, "sites": [["Rb", "4g", 0, 0.2839, 0], ["K", "2b", 0, 0.5, 0.5], ["K", "8l", 0, 0.2195, 0.3349], ["Au", "2c", 0.5, 0.5, 0], ["Au", "4i", 0, 0, 0.1608], ["Au", "4j", 0.5, 0, 0.2963], ["O", "4h", 0, 0.2215, 0.5]], "relaxed_in": "r²SCAN", "starting_structure": "a calculated one, made by putting other elements into a structure from the Materials Project or the Crystallography Open Database and relaxing it with the learned potential PET-OMat"}, "ground_state": {"method": "r²SCAN", "program": "our DFT code", "energy_above_hull_meV_per_atom": 27, "magnetic_order": "none"}, "notes_on_the_results": {"notes": ["The highest energy at which Rb 4p holds most of the states is −10.61 eV, and the next band begins 5.55 eV above that. The highest energy at which K 3p holds most of the states is −13.61 eV, and the next band begins 2.30 eV above that.", "The rest of the states lies in shells that aren't named, such as most elements' outer s, or in no orbital, as between the atoms. At the conduction-band bottom it is so large that the named shells are a poor description. Most metals' empty p shells aren't projected on, so their neighbours' counts and shares take in part of that weight."]}, "run_times": {"this_property": ["Our DFT code, r²SCAN single point with density of states (14 atoms, 6×6×6 k-mesh, 11×11×11 k-mesh for the density of states): 90 s on 16 vCPUs (Intel Xeon)."]}}